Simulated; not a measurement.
{"formula": "LaNi2Cu9", "space_group": "I4_1/amd", "property": "Bader charges", "method": {"name": "r²SCAN, with Bader's analysis of the density", "program": "our DFT code", "known_error": "In our tests on over 100 crystals, our DFT code's and VASP's mean charges of an element differed by 0.01 e in the median, and by about 0.3 e at most, in perchlorates, where our DFT code's match a calculation with all the electrons."}, "notes": ["Sites are numbered by element in the order of the structure's list, and are given only where an element's atoms differ by 0.05 e or more.", "A Bader charge is not an oxidation state: in a salt it's usually smaller, and in an alloy it also counts how the atoms share the space.", "Our own script averages the atoms' charges, and gives any maximum of the density on a bond between two like atoms of a non-metal or metalloid to those atoms.", "Electrons between the atoms, as in an electride, count as an atom's unless the density has a maximum there."], "structure": {"origin_choice": 2, "cell": {"a": 9.97, "c": 6.451}, "sites": [["La", "4a", 0, 0.75, 0.125], ["Ni", "8d", 0, 0, 0.5], ["Cu", "4b", 0, 0.25, 0.375], ["Cu", "32i", 0.1244, 0.0446, 0.1886]], "relaxed_in": "r²SCAN", "starting_structure": "a calculated one from the Alexandria database"}, "values": {"mean_charges_e": {"La": 1.6, "Ni": -0.22, "Cu": -0.13}, "charges_of_unlike_sites_e": {"Cu1": -0.02, "Cu2": -0.14}, "mean_basin_volumes_Å3": {"La": 20.2, "Ni": 12.3, "Cu": 12.8}}, "ground_state": {"method": "r²SCAN", "program": "our DFT code", "energy_above_hull_meV_per_atom": 49, "magnetic_order": "none"}, "run_times": {"this_property": ["Our DFT code, r²SCAN single point with Bader charges (24 atoms, 320 k-points): 57 s on 16 vCPUs (Intel Xeon)."]}}